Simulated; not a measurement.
{"formula": "CrF2", "space_group": "P2_1/c", "property": "dielectric response", "method": {"name": "r²SCAN+U (U = 1 eV on Cr) finite displacements for the vibrations and the Born charges, by forces and Berry phases, and HSE06 perturbation theory for the electronic permittivity, at 0 K, in its magnetic order", "program": "dft", "known_error": "In our tests of this method on magnetic insulators in which HSE06 gave a value, most of them with a U, the electronic permittivity was typically 5% from the measured one (12 crystals, whose mean errors reached 10%), and the static one typically 7% (15, many measured at room temperature, whose mean errors reached 21%)."}, "notes": ["Perturbation theory here doesn't take r²SCAN with spin, so the electronic permittivity is HSE06's, on the same structure.", "The indices and the reflectance, at normal incidence, hold well below the gap and above the vibrations, and the polarisability is by Clausius and Mossotti's relation. A single permittivity is a mean over directions, and the single index and the reflectance follow from the mean electronic permittivity. The principal indices are listed lowest first, and the birefringence is their spread.", "Tensors have x along a and y in the plane of a and b, and a Born tensor is that of the atom at its site's listed position, with a row for each direction of the field.", "The listed frequencies are harmonic, at Γ and transverse, with each degenerate set given once. Stability away from Γ wasn't calculated.", "The remaining notes are on the crystal's structure and ground state.", "In our tests on five chlorides and bromides, the gap in r²SCAN with a U was up to 1.5 eV too narrow. We have tested no fluoride, whose gap may be several eV too narrow.", "r²SCAN+U can choose the wrong magnetic order, or give one to a crystal that really has none."], "caution": "The crystal's structure or ground state is in some doubt; see the notes after the results.", "values": {"static_permittivity": 5.28, "electronic_permittivity": 2.42, "ionic_permittivity": 2.86, "refractive_index": 1.56, "principal_refractive_indices": [1.55, 1.554, 1.567], "birefringence": 0.017, "reflectance_below_the_gap": 0.047, "electronic_polarisability_Å3_per_formula_unit": 3.01, "static_permittivity_tensor": [[5.48, 0, 0.81], [0, 5.2, 0], [0.81, 0, 5.17]], "electronic_permittivity_tensor": [[2.45, 0, -0.02], [0, 2.41, 0], [-0.02, 0, 2.41]], "born_charges_e": [{"site": "Cr", "mean": 2.23, "tensor": [[2.21, 0.18, -0.26], [0.24, 2.23, 0.3], [-0.26, 0.32, 2.24]]}, {"site": "F", "mean": -1.11, "tensor": [[-1.11, -0.13, 0.13], [-0.11, -1.12, 0.54], [0.13, 0.53, -1.12]]}], "infrared_active_frequencies_cm-1": [144, 181, 203, 222, 225, 377, 387, 485, 488], "permittivity_that_each_adds": [0.3, 0.9, 0.06, 0.17, 0.2, 0.04, 0.32, 0.5, 0.37], "other_optical_frequencies_cm-1": [54, 197, 246, 263, 425, 519], "highest_polar_longitudinal_frequency_cm-1": 621}, "measured": ["Measured: refractive index 1.525 (at 589 nm, greatest principal value).", "Measured: refractive index 1.511 (at 589 nm, middle principal value)."], "structure": {"cell": {"a": 3.57, "b": 4.679, "c": 5.533, "beta": 122.04}, "sites": [["Cr", "2a", 0, 0, 0], ["F", "4e", 0.2473, 0.1969, 0.7949]], "relaxed_in": "r²SCAN+U (U = 1 eV on Cr)", "starting_structure": "a measured one from the Crystallography Open Database"}, "ground_state": {"method": "r²SCAN+U", "program": "dft", "energy_above_hull_meV_per_atom": 14, "magnetic_order": "ferromagnetic"}, "notes_on_the_results": {"notes": ["Of the 2.86 that the ions add to the mean permittivity, 0.90 comes from the vibration at 181 cm⁻¹ (kinetic energy 53% Cr and 47% F), 0.50 from that at 485 cm⁻¹ (70% F and 30% Cr) and 0.37 from that at 488 cm⁻¹ (72% F and 28% Cr). The lowest vibration that adds 0.1 or more is at 144 cm⁻¹ (88% Cr and 12% F), and adds 0.30. The polar vibrations' mean frequency, weighted by what each adds and taken over inverse squares, is 224 cm⁻¹.", "The lowest optical vibration's kinetic energy is 100% F, and the highest one's 100% F.", "The structure's symmetry forbids piezoelectricity.", "For comparison, the crystal was relaxed again and calculated wholly in PBEsol, with a U of 2.8 eV on Cr. Its volume there is 0.4% larger. Its gap on the k-mesh is then 2.06 eV. That gives a mean electronic permittivity of 2.82 and a static one of 5.70, with the lowest vibration at 56 cm⁻¹. That relaxation, and any run in PBEsol with phonons or Berry phases, count in this record's times, but not in its values.", "The remaining notes are on the crystal's structure and ground state.", "The lowest calculated mixture of competing phases rests on the fitted energy of Cr, with which that metal's compounds are usually off by 0.1 eV for each of its atoms, and seldom by over 0.3. Alloys and other metal-rich compounds of Cr are left out in r²SCAN+U, and one of them might lower the mixture."]}, "run_times": {"this_property": ["r²SCAN+U finite-difference Γ-point phonons with their ground state (6 atoms, 200 k-points, spin-polarised): 36 s on 16 vCPUs (AMD EPYC).", "r²SCAN+U single point with Berry-phase polarisation, 10 runs (6 atoms, 288 k-points, spin-polarised): 15 to 28 s each on 4 vCPUs, summing to 4.1 min.", "HSE06 single point (6 atoms, 48 k-points, spin-polarised): 27 s on 16 vCPUs (AMD EPYC).", "HSE06 DFPT permittivity and Born charges with their ground state (6 atoms, 48 k-points, further k-points of its own for the field's response, spin-polarised): 87 s on 16 vCPUs (AMD EPYC).", "PBEsol+U single point, 4 runs (6 atoms, spin-polarised): from 5 s (72 k-points, light settings) to 8 s (120 k-points) on 4 vCPUs (AMD EPYC), summing to 27 s.", "PBEsol+U search for the lowest filling of the orbitals, 2 runs (6 atoms, 36 k-points, spin-polarised, light settings): 3 to 8 s each on 4 vCPUs (AMD EPYC).", "PBEsol+U relaxation (6 atoms, 120 k-points, spin-polarised, 7 steps): 13 s on 4 vCPUs (AMD EPYC).", "PBEsol+U relaxation (6 atoms, 480 k-points, spin-polarised, 2 steps): 12 s on 16 vCPUs (AMD EPYC).", "PBEsol+U single point with band energies, 2 runs (6 atoms, 480 k-points, spin-polarised): 17 s (bands at 15 k-points) and 30 s (bands at 225 k-points) on 4 vCPUs (AMD EPYC).", "PBEsol+U DFPT Γ-point phonons, permittivity and Born charges with their ground state (6 atoms, 200 k-points, further k-points of its own for the field's response, spin-polarised): 24 s on 16 vCPUs (AMD EPYC).", "Together these used 72 vCPU-minutes."]}}